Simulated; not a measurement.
{"material": "amorphous SiO₂/largely crystalline HfO₂ with an oxide layer of 75% Y and 25% Li", "family": "dipole layers between amorphous silica and largely crystalline hafnia", "design": {"dopant": "Li", "codopant": "Y", "share": 75}, "added_cations_1e14_per_cm2": {"Li": 1.81, "Y": 5.44}, "method": "Learned potentials made this structure. NEP89 quenched the two films, and PET-MAD relaxed them, and then, with every mass set to 25 u, melted the middle of the stack at 5000 K, held it at 3200 K for 4.5 ps, cooled it to 1400 K in 9 ps and then to 100 K, and relaxed it. r²SCAN at 500 eV (PAW, Γ point, dipole correction) then relaxed it for up to 12 steps, towards 0.12 eV/Å. Atoms tagged 0 stayed where the potentials put them, and those tagged 2 moved as one body. The undoped stacks' and crystalline oxides' values were calculated beforehand in the DFT code, with the same PAW files. A threshold shift is the vacuum step of a blank, which is the same stack with a layer of HfO₂, less this stack's.", "check_against_measurements": "This method missed its check: for six elements, differences between mean shifts were 0.32 V off, where 0.25 was allowed and predicting no change gives 0.44. That supports a large change's direction, and not its size. The other quantities are unchecked. No measured shift was compared for Li. Measured with Y alone, in other stacks: −0.14 V for 0.1 nm of its oxide, and −0.22 V for 0.7 nm (Zheng et al., IEEE Transactions on Electron Devices, 2022).", "limits": "There is no silicon channel, gate metal or fixed charge, and the layer was put at the interface by hand. The potentials have no explicit long-range electrostatics. PET-MAD's energies favour large dipoles more than r²SCAN's do, so it probably exaggerates differences between layers. The slab's free faces can set its gap. The melt's height is fixed by an assumed volume for each oxide, which the added thickness mostly repeats.", "note": "This is one small glass. Its step scatters from glass to glass by 0.6 to 1.2 V, depending on the layer, so only the mean of many is a prediction. A state's shares are as the DFT code divides it among the atoms, and another division would give other shares.", "zero_of_the_shifts": "The blank only adds HfO₂ to HfO₂, which should shift nothing, yet its vacuum step lies 0.26 ± 0.05 V from that of the stack with no layer, for an unknown cause. So the zero of these shifts is unsure by about that much, and those from the blank were mostly more negative than the measured ones.", "threshold_shift_of_all_cells_V": {"mean": -0.529, "standard_error": 0.073, "cells": 128, "mean_from_the_stack_with_no_layer": -0.265}, "r2SCAN": {"vacuum_step_hafnia_less_silica_eV": -1.184, "slab_gap_eV": 3.894, "highest_filled_state_shares": {"Si": 0.05, "O": 0.93, "Hf": 0.0, "Y": 0.0, "Li": 0.02}, "lowest_empty_state_shares": {"Si": 0.0, "O": 0.39, "Hf": 0.6, "Y": 0.01, "Li": 0.0}, "threshold_shift_V": -0.083, "largest_force_left_eV_per_angstrom": 0.117, "dopants": {"Li": {"effective_coordination_number": 2.49, "oxygen_bond_angstrom": 1.856, "share_of_its_oxygens_on_Si": 0.83, "share_of_its_oxygens_on_Hf": 0.17}, "Y": {"effective_coordination_number": 5.11, "oxygen_bond_angstrom": 2.259, "share_of_its_oxygens_on_Si": 0.33, "share_of_its_oxygens_on_Hf": 0.74}}, "Si_O_Si_bridges": 42, "oxygens_on_one_Si": 12, "O_O_bonds": 0}, "structure_from_the_learned_potentials": {"cell_angstrom": [10.5, 10.5, 29.0], "elements": "Si O Si O O O O O O Si O O Si O O O Si O O O Si O O O Si O O O O O Si O Si Si Si Si Si Si O O O O O Si Si O O O Si O O Si O Si Si O O Si O Si O O O O Si O O O O O Si O O O O Hf O O O O Hf O O Hf O Hf Hf O O O O O Hf O Hf O Hf O Hf Hf Hf O Hf O Hf O Hf O Hf O O Hf O O Hf O Hf O O O O O O Hf Hf Hf Hf O O O O Hf O O O O O O O O O Hf O O Y Y O O Y Y Li Li O Y O O O Y O O O O", "tags": "110101100111101110000000111110101111000111001001001010011001101110010001122221121222121211112112111212122211222112112211121112211222222211112212111111111111111111", "positions_angstrom": [[10.374, 8.358, 11.448], [6.969, 9.844, 13.234], [9.562, 9.841, 6.616], [10.47, 7.617, 10.09], [8.583, 8.67, 6.008], [10.294, 9.99, 11.417], [9.218, 6.352, 17.714], [3.155, 3.699, 8.171], [9.185, 4.072, 5.911], [3.209, 5.28, 11.565], [2.761, 8.685, 10.474], [3.153, 6.717, 12.261], [6.64, 8.485, 9.662], [2.905, 9.26, 7.903], [3.812, 0.545, 9.684], [5.143, 2.878, 9.827], [3.652, 9.486, 9.356], [1.441, 1.63, 7.606], [7.373, 2.01, 6.09], [2.531, 6.176, 7.621], [7.741, 3.559, 6.542], [5.068, 5.57, 7.9], [2.299, 7.861, 5.68], [6.284, 1.317, 8.362], [9.9, 0.735, 12.354], [1.262, 2.939, 9.887], [9.725, 0.356, 13.933], [1.921, 4.321, 12.02], [8.409, 1.085, 11.839], [8.574, 0.166, 7.632], [7.092, 0.128, 11.821], [7.752, 3.458, 8.197], [9.583, 5.728, 16.125], [6.674, 2.711, 9.247], [4.493, 1.624, 10.72], [8.274, 3.874, 11.759], [7.122, 0.737, 7.105], [2.515, 6.272, 6.003], [0.587, 4.054, 7.626], [9.881, 7.151, 15.446], [7.902, 3.254, 13.208], [3.256, 5.594, 9.975], [2.121, 0.061, 5.702], [1.067, 1.28, 6.037], [7.598, 6.984, 12.07], [4.037, 5.784, 5.526], [10.129, 0.573, 5.703], [5.09, 8.759, 9.274], [3.575, 5.255, 8.455], [0.416, 9.106, 7.127], [3.447, 2.031, 11.832], [7.108, 8.424, 6.706], [1.123, 8.205, 12.51], [5.492, 5.781, 6.34], [1.964, 9.177, 6.577], [7.304, 9.724, 10.452], [0.505, 1.933, 12.243], [1.657, 3.068, 8.343], [7.347, 8.009, 8.266], [0.787, 3.293, 11.387], [6.756, 7.284, 10.72], [6.373, 9.893, 6.547], [5.772, 0.984, 11.5], [9.852, 4.029, 11.414], [2.7, 8.271, 12.106], [0.985, 2.749, 5.328], [1.237, 5.369, 5.455], [7.522, 3.103, 10.563], [6.233, 7.219, 6.074], [6.572, 4.59, 6.014], [0.334, 4.105, 6.025], [7.749, 5.392, 11.931], [0.886, 9.888, 18.907], [2.383, 8.098, 21.851], [0.62, 3.164, 23.666], [4.132, 6.984, 22.138], [5.878, 5.578, 21.652], [6.027, 8.863, 18.76], [3.762, 9.813, 18.96], [7.636, 0.358, 23.603], [5.605, 0.152, 19.589], [4.128, 3.168, 23.665], [0.627, 0.355, 23.609], [4.126, 1.733, 22.14], [6.04, 3.742, 17.222], [0.632, 6.981, 22.145], [9.516, 5.363, 19.545], [7.624, 3.167, 23.662], [0.896, 2.239, 15.86], [2.394, 7.474, 18.011], [8.007, 4.003, 19.214], [8.333, 4.855, 15.66], [9.375, 4.317, 23.239], [7.594, 1.212, 19.889], [4.653, 5.187, 16.396], [2.371, 0.321, 21.654], [9.852, 1.131, 15.869], [0.792, 4.477, 18.944], [7.551, 2.407, 18.045], [2.374, 4.316, 23.24], [2.348, 0.706, 19.471], [5.876, 2.849, 21.844], [9.612, 0.261, 19.509], [4.125, 5.608, 23.606], [0.622, 1.731, 22.137], [4.139, 8.416, 23.666], [7.492, 7.798, 17.944], [5.979, 1.143, 17.917], [5.877, 4.318, 23.234], [7.632, 8.417, 23.664], [5.883, 8.101, 21.843], [4.27, 8.242, 17.619], [7.692, 6.608, 19.886], [9.375, 5.577, 21.659], [2.332, 5.978, 19.414], [3.326, 4.818, 18.053], [9.385, 9.569, 23.235], [9.386, 8.099, 21.851], [5.5, 4.73, 14.643], [4.355, 9.722, 16.26], [8.896, 9.028, 18.702], [0.637, 8.414, 23.672], [4.229, 7.077, 15.837], [1.711, 3.604, 17.114], [7.031, 3.43, 14.936], [7.628, 1.733, 22.133], [5.885, 9.566, 23.235], [10.069, 9.722, 16.219], [2.6, 1.876, 17.886], [5.88, 0.324, 21.652], [7.623, 5.61, 23.612], [7.632, 6.984, 22.139], [4.129, 0.358, 23.608], [2.373, 2.845, 21.854], [9.381, 0.324, 21.648], [2.369, 5.573, 21.656], [0.464, 4.944, 16.306], [4.192, 1.558, 20.099], [3.277, 3.681, 15.765], [5.766, 6.5, 17.75], [0.626, 5.606, 23.616], [2.384, 9.566, 23.24], [9.406, 1.488, 17.953], [9.374, 2.851, 21.846], [5.27, 8.676, 14.412], [0.314, 8.239, 17.603], [5.408, 2.056, 14.738], [3.69, 9.113, 13.016], [3.896, 3.143, 13.591], [8.722, 8.757, 14.529], [1.408, 7.561, 9.102], [5.764, 5.6, 13.041], [7.203, 8.441, 16.089], [5.963, 5.219, 19.475], [0.597, 1.596, 20.106], [4.145, 6.62, 20.028], [6.729, 7.222, 13.406], [4.373, 1.427, 16.535], [0.501, 6.844, 19.975], [8.001, 2.027, 16.029], [4.518, 4.599, 12.148], [9.005, 7.828, 12.322]]}, "structure_after_r2SCAN": {"cell_angstrom": [10.5, 10.5, 29.0], "elements": "Si O Si O O O O O O Si O O Si O O O Si O O O Si O O O Si O O O O O Si O Si Si Si Si Si Si O O O O O Si Si O O O Si O O Si O Si Si O O Si O Si O O O O Si O O O O O Si O O O O Hf O O O O Hf O O Hf O Hf Hf O O O O O Hf O Hf O Hf O Hf Hf Hf O Hf O Hf O Hf O Hf O O Hf O O Hf O Hf O O O O O O Hf Hf Hf Hf O O O O Hf O O O O O O O O O Hf O O Y Y O O Y Y Li Li O Y O O O Y O O O O", "tags": "110101100111101110000000111110101111000111001001001010011001101110010001122221121222121211112112111212122211222112112211121112211222222211112212111111111111111111", "positions_angstrom": [[10.464, 8.281, 11.341], [7.001, 9.669, 13.177], [9.562, 9.841, 6.616], [10.643, 7.453, 10.048], [8.583, 8.67, 6.008], [10.317, 9.906, 11.211], [9.49, 6.059, 17.587], [3.155, 3.699, 8.171], [9.185, 4.072, 5.911], [3.22, 5.226, 11.576], [2.806, 8.657, 10.495], [3.104, 6.656, 12.279], [6.603, 8.448, 9.642], [2.905, 9.26, 7.903], [3.908, 0.488, 9.658], [5.192, 2.865, 9.851], [3.663, 9.442, 9.343], [1.441, 1.63, 7.606], [7.373, 2.01, 6.09], [2.531, 6.176, 7.621], [7.741, 3.559, 6.542], [5.068, 5.57, 7.9], [2.299, 7.861, 5.68], [6.284, 1.317, 8.362], [9.957, 0.583, 12.256], [1.322, 2.87, 9.879], [9.875, 0.094, 13.81], [1.959, 4.244, 12.018], [8.437, 0.949, 11.864], [8.574, 0.166, 7.632], [7.089, 0.05, 11.825], [7.752, 3.458, 8.197], [9.822, 5.445, 15.994], [6.705, 2.676, 9.236], [4.537, 1.581, 10.696], [8.374, 3.779, 11.664], [7.122, 0.737, 7.105], [2.515, 6.272, 6.003], [0.587, 4.054, 7.626], [10.082, 6.862, 15.288], [8.049, 3.191, 13.125], [3.244, 5.595, 9.978], [2.121, 0.061, 5.702], [1.067, 1.28, 6.037], [7.684, 6.868, 11.961], [4.037, 5.784, 5.526], [10.129, 0.573, 5.703], [5.058, 8.645, 9.218], [3.575, 5.255, 8.455], [0.416, 9.106, 7.127], [3.441, 1.984, 11.76], [7.108, 8.424, 6.706], [1.142, 8.243, 12.501], [5.492, 5.781, 6.34], [1.964, 9.177, 6.577], [7.219, 9.722, 10.403], [0.527, 1.814, 12.182], [1.657, 3.068, 8.343], [7.347, 8.009, 8.266], [0.86, 3.194, 11.382], [6.752, 7.256, 10.702], [6.373, 9.893, 6.547], [5.785, 0.98, 11.576], [9.943, 3.958, 11.348], [2.731, 8.23, 12.12], [0.985, 2.749, 5.328], [1.237, 5.369, 5.455], [7.621, 2.924, 10.531], [6.233, 7.219, 6.074], [6.572, 4.59, 6.014], [0.334, 4.105, 6.025], [7.802, 5.287, 11.71], [1.143, 9.586, 18.742], [2.642, 7.743, 21.714], [0.879, 2.81, 23.529], [4.391, 6.63, 22.001], [6.137, 5.223, 21.515], [6.288, 8.558, 18.653], [4.015, 9.493, 18.869], [7.895, 0.003, 23.466], [5.864, -0.151, 19.452], [4.387, 2.814, 23.527], [0.886, 0.001, 23.472], [4.385, 1.379, 22.002], [6.275, 3.449, 17.09], [0.891, 6.627, 22.007], [9.765, 5.051, 19.407], [7.883, 2.812, 23.525], [1.145, 1.915, 15.76], [2.641, 7.165, 17.899], [8.264, 3.689, 19.064], [8.538, 4.595, 15.596], [9.634, 3.962, 23.102], [7.849, 0.891, 19.759], [4.878, 4.916, 16.301], [2.63, -0.034, 21.517], [10.086, 0.834, 15.742], [1.022, 4.161, 18.787], [7.807, 2.083, 17.916], [2.633, 3.962, 23.102], [2.602, 0.394, 19.332], [6.135, 2.494, 21.707], [9.871, -0.066, 19.372], [4.384, 5.253, 23.468], [0.881, 1.376, 22.0], [4.398, 8.062, 23.529], [7.742, 7.491, 17.832], [6.231, 0.836, 17.775], [6.136, 3.963, 23.096], [7.891, 8.062, 23.527], [6.142, 7.746, 21.706], [4.526, 7.939, 17.539], [7.945, 6.28, 19.757], [9.634, 5.222, 21.522], [2.587, 5.671, 19.284], [3.567, 4.501, 17.942], [9.644, 9.215, 23.098], [9.645, 7.744, 21.714], [5.713, 4.484, 14.543], [4.6, 9.444, 16.197], [9.167, 8.7, 18.574], [0.896, 8.059, 23.534], [4.461, 6.805, 15.747], [1.936, 3.304, 16.987], [7.232, 3.183, 14.881], [7.886, 1.378, 21.996], [6.144, 9.212, 23.097], [10.293, 9.426, 16.078], [2.848, 1.581, 17.764], [6.139, -0.03, 21.515], [7.882, 5.255, 23.474], [7.891, 6.629, 22.002], [4.388, 0.003, 23.471], [2.632, 2.49, 21.717], [9.64, -0.031, 21.511], [2.628, 5.218, 21.519], [0.697, 4.638, 16.137], [4.45, 1.249, 19.961], [3.488, 3.423, 15.641], [6.022, 6.195, 17.627], [0.885, 5.251, 23.479], [2.643, 9.212, 23.103], [9.645, 1.154, 17.818], [9.633, 2.497, 21.709], [5.405, 8.453, 14.333], [0.564, 7.939, 17.446], [5.622, 1.82, 14.636], [3.764, 9.011, 13.038], [4.122, 2.97, 13.518], [8.909, 8.486, 14.439], [1.647, 7.301, 9.177], [5.962, 5.388, 12.978], [7.431, 8.176, 16.012], [6.225, 4.888, 19.335], [0.85, 1.267, 19.972], [4.404, 6.303, 19.887], [6.905, 7.02, 13.361], [4.604, 1.149, 16.412], [0.754, 6.509, 19.854], [8.253, 1.766, 15.903], [4.555, 4.575, 12.13], [9.08, 7.728, 12.176]]}, "run_times": ["melt and quench of 2 cells with the learned potential PET-MAD, 64 runs (162 atoms): 1,920 to 5,790 s each on 4 vCPUs (AMD EPYC, Intel Xeon).", "r²SCAN relaxation, 128 runs (162 atoms): 92 to 1,271 s each on 16 vCPUs (AMD EPYC, Intel Xeon).", "HSE06 single point, 4 runs (162 atoms): 438 to 804 s each on 16 vCPUs (AMD EPYC, Intel Xeon)."]}